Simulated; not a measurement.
{"material": "amorphous Ag₁₀Se₉₀", "nominal_atomic_percent": {"Ag": 10.0, "Se": 90.0}, "how_its_cells_were_made": "The learned potential PET-MAD-S 1.6 cooled 6 melts of about 100 atoms (starting temperature 700 to 800 K) at 5.1 to 6 K/ps, under 1 GPa and with its pressure corrected to DFT's, to 45% of their starting temperature, and then to 300 K in a few ps. VASP, in r²SCAN+rVV10 without spin, then relaxed each glass's atoms and volume at 0 K. The melts were cooled under a load, which was chosen to bring six trial glasses near their measured densities. So fast a quench leaves more disorder than a real glass has, and the composition may really crystallise or unmix.", "cells": 6, "density": {"method": "The volume that VASP's r²SCAN+rVV10 gave after the learned potential's quench.", "known_error": "It was about 4% under the measured density in 32 chalcogenide glasses and films.", "g_per_cm3": 4.84}, "thermal_conductivity": {"method": "Calculated by the harmonic theory of Allen and Feldman, in r²SCAN+rVV10 without spin, by our plane-wave PAW DFT code. That relaxed each cell's atoms again at its volume, to 0.003 eV/Å, and found its force constants by perturbation theory, at 420 eV and Γ. They were interpolated to 4×4×4 wavevectors, with the long-ranged forces of the Born charges. Those forces are left out in cells 2, 3, 4, 5 and 6, where the filled and empty levels at that k-point, which may be a defect's, lie within 0.5 eV, and the levels there are smeared by 0.05 eV. A mode's diffusivity sums its couplings to the others by the heat flux, and we gave that sum's delta function a Gaussian's standard deviation of 0.32 to 0.34 meV, which is four spacings of the lower half of the modes. The modes have Bose–Einstein statistics, and the structure is frozen at every temperature. Anharmonicity, the long free paths of sound waves, any electrons' heat and a film's interfaces are left out.", "known_error": "It usually reads low, and it failed its check on changes. For about 35 chalcogenide glasses and films at room temperature, it gave a median of about 0.75 of the measured value, and 0.6 to 1.15 for eight in ten. Most bulk selenides read about 0.7, as did Ge₂Sb₂Te₅, the best-measured film, while one laboratory's films and two Te-rich glasses mostly read high. It followed the changes among bulk Ge–Ga–Se glasses, but among like tellurides it did worse than assuming none. Other temperatures are unchecked, and many such glasses soften or crystallise below 600 K.", "numerical_tests": "In tests on about ten chalcogenide cells, another k-point moved the value at 300 K by up to 4%, and the recommended 500 eV by about 1% at most. Leaving out the Born charges' forces lowered it by 2 to 6%. VASP's force constants, with our own sum, gave 7% more in one cell. Twice the atoms moved GeSe₂'s by −1 ± 3%.", "at_300_k_w_per_m_k": 0.148, "its_standard_error_over_the_cells": 0.005, "by_cell_at_300_k_w_per_m_k": {"1": 0.135, "2": 0.147, "3": 0.164, "4": 0.142, "5": 0.139, "6": 0.165}, "thermal_diffusivity_at_300_k_mm2_per_s": 0.105, "by_temperature_w_per_m_k": {"100 K": 0.138, "150 K": 0.144, "200 K": 0.147, "250 K": 0.148, "300 K": 0.148, "400 K": 0.149, "500 K": 0.149, "600 K": 0.15}, "notes_on_the_results": {"cautions": ["Cell 4: It had an imaginary mode of 8.6 cm⁻¹ at Γ, and was pushed along that and relaxed again."]}}, "minimum_thermal_conductivity": {"method": "Cahill and Pohl's formula, for comparison, with the speeds of sound from Voigt's averages of VASP's r²SCAN+rVV10 elastic constants. For those a learned potential proposed how the ions follow a strain.", "known_error": "It reads high. For about 35 chalcogenides, the value at 300 K was a median 1.3 times the measured one, and 1.1 to 2.1 for eight in ten. Such cells' Young's moduli average about 14% under the measured ones, so the speeds are probably a little low.", "longitudinal_and_transverse_speeds_km_per_s": [2.24, 1.16], "at_300_k_w_per_m_k": 0.27, "at_high_temperature_w_per_m_k": 0.28}, "thermodynamics": {"method": "Our harmonic sums over the same r²SCAN+rVV10 modes of our DFT code, at constant volume.", "known_error": "They weren't checked against measurements. They leave out anharmonicity, expansion, the glass transition and the configurational entropy.", "heat_capacity_j_per_g_k": {"100 K": 0.229, "150 K": 0.264, "200 K": 0.28, "250 K": 0.288, "300 K": 0.293, "400 K": 0.298, "500 K": 0.3, "600 K": 0.302}, "vibrational_entropy_at_300_k_j_per_k_and_mole_of_atoms": 45.4, "zero_point_energy_mev_per_atom": 22.8}, "vibrations": {"method": "Our sums over the same harmonic r²SCAN+rVV10 modes and Allen–Feldman diffusivities of our DFT code, with the cells pooled. A participation ratio is 1 where all atoms share a mode's energy equally.", "known_error": "They weren't checked against measurements. In four cells of various glasses, VASP's wavenumbers agreed within about 5 cm⁻¹ (root mean square). So small a cell describes the lowest band poorly, and overstates a localised mode's participation ratio.", "columns": ["per cent of the modes", "their mean diffusivity in mm²/s", "per cent of the conductivity at 300 K", "their mean participation ratio at Γ", "per cent of the infrared intensity at Γ, by the Born charges of cell 1"], "by_wavenumber_per_cm": {"0 to 20": [3.5, 0.37, 12.7, 0.36, 1.6], "20 to 40": [11.8, 0.238, 27.8, 0.47, 4.4], "40 to 60": [13.7, 0.177, 24.0, 0.49, 7.7], "60 to 80": [11.3, 0.126, 14.0, 0.44, 10.7], "80 to 100": [9.6, 0.096, 9.0, 0.38, 9.4], "100 to 120": [8.0, 0.067, 5.2, 0.31, 12.0], "120 to 140": [7.7, 0.044, 3.3, 0.26, 6.5], "140 to 160": [4.4, 0.023, 1.0, 0.13, 7.1], "160 to 180": [2.7, 0.01, 0.2, 0.06, 12.3], "180 to 200": [3.1, 0.008, 0.2, 0.06, 4.2], "200 to 220": [4.4, 0.011, 0.4, 0.09, 3.9], "220 to 240": [5.5, 0.015, 0.8, 0.12, 5.1], "240 to 260": [7.4, 0.014, 0.9, 0.11, 9.8], "260 to 280": [5.9, 0.008, 0.4, 0.07, 4.6], "280 to 300": [0.7, 0.001, 0.0, 0.03, 0.3], "300 to 320": [0.1, 0.0, 0.0, 0.02, 0.3], "340 to 360": [0.1, 0.0, 0.0, 0.02, 0.0]}}, "run_times": ["r²SCAN+rVV10 relaxation, perturbation theory with a field and Allen–Feldman sums in our DFT code (100 atoms): 3,510 s on 16 vCPUs (AMD EPYC).", "r²SCAN+rVV10 relaxation, perturbation theory and Allen–Feldman sums in our DFT code, 5 runs (100 atoms): 3,227 to 7,432 s each on 16 vCPUs (AMD EPYC)."]}